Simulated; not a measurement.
{"formula": "BiGaO3", "space_group": "Pcca", "property": "lattice thermal conductivity", "of": {"temperature_K": 300}, "method": {"name": "the phonons' Boltzmann equation with three-phonon, four-phonon and isotope scattering, and wave-like tunnelling between branches, on forces from r²SCAN", "program": "The DFT code, phono3py 4.13 and FourPhonon 1.3, with our own scripts for the force constants", "known_error": "In our test of r²SCAN near 300 K on 44 crystals that are bonded in three dimensions, it lay typically 13% above single crystals' measured values and 50% above polycrystals', and one in ten was off by a factor of 2."}, "notes": ["The conductivity is a mean over directions, for the perfect lattice as it is at 0 K, whether or not that survives to this temperature.", "The force constants were fitted to the forces in 70 randomly displaced supercells, with Born charges found by perturbation theory with r²SCAN.", "The strongest bonds set the cubic forces' share, which says little of a loosely held atom.", "The carriers' medians are weighted by the heat that each mode carries, and that of the free path needn't be the product of the other two. These medians follow whichever modes still carry the heat, so more scattering can raise them.", "The carriers' speed along a direction is only its part that way, and the figures that name no direction are of the mean.", "Branches are counted from the lowest at each wavevector.", "The phonons' mesh has 315 wavevectors, and a listed mode's share of the heat is that of all its equivalent wavevectors together. The modes nearest Γ also stand for the longer waves that the mesh misses, so their shares, and those of the lowest frequencies, depend on the mesh.", "Tunnelling between branches is in the conductivity, and is left out of the shares of the heat and of the medians. Tunnelling isn't calculated again for any figure in grains, with one isotope or without four-phonon scattering.", "The grains' walls are taken to scatter every phonon.", "Wavevectors q are in the reciprocal axes of the conventional cell.", "The vibrations are calculated without spin–orbit coupling, which can shift them with such heavy atoms.", "The remaining notes are on the crystal's structure and ground state.", "The measured crystal that matches it was made under high pressure, and may be only metastable at normal pressure.", "With spin–orbit coupling a gap in r²SCAN is usually too narrow, so it needn't be nearer the real one than the gap without."], "caution": "Some of these results are doubtful; see the notes after them.", "values": {"conductivity_W_per_m_K": 3.0, "conductivity_by_axis_W_per_m_K": {"a": 4.0, "b": 3.1, "c": 1.9}, "isotopically_pure_conductivity_W_per_m_K": 3.0, "conductivity_in_100_nm_grains_W_per_m_K": 2.4, "lattice_thermal_diffusivity_mm2_per_s": 1.3, "isochoric_heat_capacity_MJ_per_m3_K": 2.38, "heat_carriers": {"median_free_path_nm": 14, "median_speed_km_per_s": 2.0, "median_lifetime_ps": 7.4, "percent_of_heat_capacity_that_carries_half_the_heat": 1.6}, "heat_carriers_along_the_best_direction": {"median_speed_km_per_s": 1.7, "median_lifetime_ps": 7.2, "percent_of_heat_capacity_that_carries_half_the_heat": 1.0}, "heat_carriers_along_the_worst_direction": {"median_speed_km_per_s": 1.3, "median_lifetime_ps": 8.7, "percent_of_heat_capacity_that_carries_half_the_heat": 0.67}, "frequency_below_which_heat_is_carried_cm-1": {"50%": 47, "90%": 255}, "percent_of_heat_by_frequency_cm-1": {"0 to 50": 52, "50 to 100": 20, "100 to 150": 8, "150 to 200": 5, "200 to 250": 4, "250 to 300": 3, "300 to 350": 1, "350 to 400": 2, "400 to 450": 1, "over 450": 4}, "percent_of_heat_by_branch": {"1": 24, "2": 18, "3": 7, "4": 9, "5": 3, "6": 1, "7 to 60": 37}, "modes_that_carry_the_most_heat": [{"branch": 2, "at": "q = (1/7, 1/9, 0)", "equivalent_wavevectors": 4, "frequency_cm-1": 29, "speed_km_per_s": 2.3, "lifetime_ps": 48, "percent_of_heat": 3.2}, {"branch": 1, "at": "q = (1/7, 0, 0)", "equivalent_wavevectors": 2, "frequency_cm-1": 18, "speed_km_per_s": 2.2, "lifetime_ps": 71, "percent_of_heat": 3.0}, {"branch": 4, "at": "q = (0, 0, 1/5)", "equivalent_wavevectors": 2, "frequency_cm-1": 25, "speed_km_per_s": 3.6, "lifetime_ps": 37, "percent_of_heat": 2.8}, {"branch": 3, "at": "q = (0, 1/9, 0)", "equivalent_wavevectors": 2, "frequency_cm-1": 35, "speed_km_per_s": 4.7, "lifetime_ps": 19, "percent_of_heat": 2.8}, {"branch": 1, "at": "q = (1/7, 1/9, 1/5)", "equivalent_wavevectors": 8, "frequency_cm-1": 26, "speed_km_per_s": 2.0, "lifetime_ps": 29, "percent_of_heat": 2.7}, {"branch": 1, "at": "q = (1/7, 0, 1/5)", "equivalent_wavevectors": 4, "frequency_cm-1": 24, "speed_km_per_s": 2.1, "lifetime_ps": 42, "percent_of_heat": 2.5}, {"branch": 2, "at": "q = (1/7, 1/9, 1/5)", "equivalent_wavevectors": 8, "frequency_cm-1": 33, "speed_km_per_s": 2.1, "lifetime_ps": 22, "percent_of_heat": 2.1}, {"branch": 2, "at": "q = (1/7, 0, 0)", "equivalent_wavevectors": 2, "frequency_cm-1": 23, "speed_km_per_s": 2.4, "lifetime_ps": 40, "percent_of_heat": 2.0}], "heat_capacity_weighted_anharmonic_linewidth_percent_of_frequency": 2.8, "cubic_forces_at_classical_thermal_displacements_percent_of_harmonic": 16, "four_phonon_percent_of_heat_carrying_phonons_scattering": 12, "tunnelling_percent_of_conductivity": 15}, "structure": {"cell": {"a": 5.433, "b": 5.14, "c": 9.969}, "sites": [["Bi", "4d", 0.25, 0, 0.1106], ["Ga", "4e", 0.25, 0.5, 0.3573], ["O", "4c", 0, 0.3624, 0.25], ["O", "8f", 0.0973, 0.2311, 0.9479]], "relaxed_in": "r²SCAN", "starting_structure": "a measured one from the Crystallography Open Database"}, "ground_state": {"method": "r²SCAN", "program": "dft", "energy_above_hull_meV_per_atom": 16, "magnetic_order": "none"}, "notes_on_the_results": {"notes": ["The conductivity would be 13% higher without four-phonon scattering, and 1% lower in the relaxation-time approximation.", "Our own correction for the longest sound waves, which phono3py's mesh samples poorly, gives 11% of the conductivity.", "In its harmonic spectrum, by frozen waves, a mode at Γ or on the zone's boundary is too soft, beside the calculation's noise, to be sure of its frequency or that it's real.", "The remaining notes are on the crystal's structure and ground state.", "Only estimates put some other structures of this formula higher, so one may still be lower. They rest partly on a stored DFT result in the DFT code's r²SCAN+rVV10, shifted by a fit to the scale of the DFT code's r²SCAN, and partly on a structure that a learned potential relaxed, and DFT didn't.", "Without spin–orbit coupling, a wide gap in r²SCAN of an oxide of Bi is typically within about 10% of the measured edge of absorption."]}, "run_times": {"this_property": ["Drawing of randomly displaced supercells: 2 s on 4 vCPUs (AMD EPYC).", "r²SCAN single point, 74 runs: from 7 s (60 atoms, 6 k-points) to 31 s (100 atoms, 2×2×2 k-mesh) on 16 vCPUs (AMD EPYC), summing to 20 min.", "r²SCAN DFPT permittivity and Born charges with their ground state (20 atoms, 72 k-points, further k-points of its own for the field's response): 23 s on 16 vCPUs (AMD EPYC).", "phono3py and FourPhonon, phonon Boltzmann transport with three-phonon scattering and randomly sampled four-phonon processes, after a fit of force constants to given forces (20 atoms, 315 three-phonon q-points): 4.8 min on 16 vCPUs (AMD EPYC).", "Together these used 6.8 vCPU-hours."]}}